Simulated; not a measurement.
{"material": "amorphous Si₉₀O₁₀ at 2.385 g/cm³", "family": "covalent amorphous films", "design": {"base": "Si", "second": "O", "second_percent": 10, "third": null, "third_percent": 0, "fourth": null, "fourth_percent": 0, "packing": 101}, "nominal_atomic_percent": {"O": 10.0, "Si": 90.0}, "method": "One cell of this glass, which learned potentials quenched from the melt and DFT then relaxed. One cell's values scatter about the glass's. Springs hindered gas molecules from forming while it was hot, and where there is Si they also hinder any O from bonding to C or H. The density is an input. So fast a quench leaves far more dangling bonds than a real film has, and the composition may really crystallise or unmix. VASP then calculated the cells in r²SCAN+rVV10 at one k-point, without spin. A cell counts as relaxed if no force is over 0.15 eV/Å. A learned potential proposes how the ions follow a strain or a field, and directions in which it slides are pinned. That can leave one cell's modulus a fifth too high. The moduli are Voigt's averages, an upper bound. Neighbours are counted within 0.4 Å of the sum of their covalent radii but not across four-membered rings, and their means are over the atoms other than hydrogen. The mean bond length averages each kind of bond's median, and leaves out bonds to hydrogen. The formation energy is from the elements' crystals and molecules, whose runs had their own cutoff and k-meshes, with no correction. The electrons' responses are plain r²SCAN's. The spectrum is of independent electrons on a finer mesh, with the empty bands raised by HSE06's shift. The index is at 633 nm, from ε∞ in a finite field, with that spectrum's dispersion. A defect's absorption can pull a cell's index below √ε∞.", "check_against_measurements": {"summary": "Against measurements on deposited films, at their measured densities, this method's mean error, and its root-mean-square error in a change, were: Young's modulus 15% high and 31% (9 cases, and 4 with no value); index 31% high and 76% (10 cases, and 7 with no value); dielectric constant κ 4% low and 23% (13 cases, and 1 with no value). Over amorphous materials of all sorts, they were 1% high and 2% for 50 bond lengths, and 1% high and 13% for 53 coordination numbers. The index did no better than predicting no change. No formation energy or thermal conductivity was compared.", "properties": {"Young's modulus": {"bar": "missed, with an error in a change of 31%, against a bar of 22% and 143% for predicting no change", "least_change_taken_as_resolved": "37%"}, "dielectric constant κ": {"bar": "missed, with an error in a change of 23%, against a bar of 15% and 40% for predicting no change", "least_change_taken_as_resolved": "27%"}, "mean bond length": {"bar": "missed, with an error in a change of 2.7% among films, against a bar of 2% and 22% for predicting no change", "least_change_taken_as_resolved": "4%"}, "mean coordination number": {"bar": "missed, with an error in a change of 13% (15% among films), against a bar of 10% and 69% for predicting no change", "least_change_taken_as_resolved": "17%"}}, "failed": {"refractive index": "an error in a change of 76%, against a bar of 3.5% and 18% for predicting no change"}}, "atoms_in_the_cell": {"O": 10, "Si": 90}, "density_g_per_cm3": 2.385, "youngs_modulus_gpa": 114.018, "mean_coordination": 3.8, "mean_bond_length_angstrom": 2.286, "formation_energy_ev_per_atom": -0.142, "pressure_gpa": 0.642, "bulk_modulus_gpa": 74.137, "shear_modulus_gpa": 45.839, "failures": [], "structure_from_the_learned_potential": {"cubic_cell_side_angstrom": 12.323, "positions_angstrom": {"O": [[4.924, 11.274, 0.42], [5.122, 9.337, 2.291], [8.28, 8.421, 2.256], [7.036, 9.846, 0.512], [9.548, 9.408, 12.294], [8.981, 10.97, 1.926], [8.495, 11.413, 4.44], [6.483, 11.337, 2.633], [2.506, 9.502, 2.691], [3.918, 7.512, 3.587]], "Si": [[11.146, 0.97, 3.918], [3.606, 11.454, 11.735], [7.186, 1.566, 11.834], [6.833, 1.892, 8.151], [2.667, 3.121, 0.991], [3.872, 7.185, 0.444], [2.576, 2.713, 7.973], [5.774, 7.224, 6.546], [5.791, 10.896, 6.626], [9.986, 2.339, 2.139], [0.252, 5.136, 5.931], [10.9, 8.743, 3.729], [11.113, 5.84, 7.589], [11.124, 8.181, 7.37], [9.707, 10.468, 10.978], [0.926, 10.735, 5.658], [0.515, 8.878, 8.828], [8.53, 7.973, 3.854], [9.301, 0.28, 5.321], [9.913, 4.626, 2.664], [6.099, 0.659, 9.943], [4.115, 4.428, 4.019], [5.132, 4.446, 11.019], [10.977, 2.141, 12.129], [5.848, 10.469, 1.431], [1.685, 7.308, 11.836], [5.967, 0.927, 6.094], [8.062, 9.498, 9.525], [12.078, 10.203, 10.605], [4.084, 9.846, 10.017], [0.726, 1.83, 0.993], [10.838, 4.525, 11.354], [7.884, 1.721, 2.783], [2.68, 9.651, 8.137], [7.694, 4.276, 5.749], [11.529, 7.673, 1.681], [3.233, 11.316, 6.428], [0.583, 2.446, 3.247], [2.624, 2.618, 4.453], [3.913, 1.375, 2.325], [9.355, 4.003, 9.561], [11.681, 1.719, 6.394], [0.673, 12.043, 9.403], [0.439, 9.133, 0.305], [1.791, 6.895, 5.886], [5.395, 4.961, 5.923], [7.029, 6.332, 8.353], [2.734, 0.391, 8.347], [5.668, 5.686, 0.622], [7.148, 7.478, 10.355], [6.096, 10.767, 9.056], [8.928, 0.843, 8.831], [7.989, 5.473, 3.734], [9.26, 0.539, 11.235], [8.984, 9.264, 7.375], [1.297, 10.457, 2.064], [2.784, 6.351, 3.915], [3.748, 8.523, 2.34], [3.345, 2.987, 11.134], [6.277, 4.13, 8.906], [1.205, 3.09, 6.244], [9.684, 11.501, 7.33], [7.834, 5.971, 12.057], [3.562, 7.698, 7.23], [12.185, 1.762, 10.073], [1.411, 6.911, 9.652], [3.891, 0.891, 10.292], [0.145, 8.521, 5.5], [7.771, 2.025, 5.085], [2.135, 5.408, 0.738], [10.623, 2.349, 8.451], [12.025, 4.639, 3.675], [3.975, 0.765, 4.748], [2.246, 0.028, 1.133], [7.537, 3.761, 11.045], [12.262, 5.174, 9.609], [11.969, 10.998, 3.673], [1.441, 3.409, 9.826], [8.008, 11.819, 2.933], [3.581, 6.307, 9.08], [0.914, 6.227, 2.491], [4.786, 7.683, 10.612], [8.892, 5.191, 7.598], [4.216, 4.352, 7.887], [6.029, 2.192, 1.545], [11.999, 11.883, 7.289], [8.503, 9.61, 1.178], [5.971, 4.427, 2.515], [10.038, 5.969, 0.727], [7.218, 8.949, 5.743]]}}, "structure_relaxed_by_dft": {"cubic_cell_side_angstrom": 12.323, "positions_angstrom": {"O": [[4.972, 11.368, 0.434], [5.111, 9.36, 2.22], [8.264, 8.428, 2.237], [7.071, 9.897, 0.491], [9.589, 9.397, 12.311], [9.007, 10.973, 1.949], [8.568, 11.43, 4.481], [6.527, 11.315, 2.66], [2.497, 9.468, 2.677], [3.948, 7.525, 3.581]], "Si": [[11.11, 0.917, 3.737], [3.635, 11.46, 11.751], [7.247, 1.523, 11.917], [6.841, 1.934, 8.215], [2.678, 3.087, 0.941], [3.855, 7.158, 0.434], [2.534, 2.718, 7.947], [5.76, 7.261, 6.516], [5.809, 10.968, 6.668], [9.92, 2.322, 2.06], [0.23, 5.183, 5.951], [10.9, 8.73, 3.727], [11.083, 5.856, 7.605], [11.111, 8.204, 7.37], [9.749, 10.417, 10.968], [0.9, 10.788, 5.62], [0.546, 8.868, 8.793], [8.517, 7.984, 3.834], [9.367, 0.354, 5.334], [9.899, 4.6, 2.655], [6.12, 0.679, 9.999], [4.067, 4.433, 4.015], [5.311, 4.249, 11.094], [10.931, 2.133, 12.127], [5.881, 10.505, 1.422], [1.674, 7.226, 11.771], [5.977, 0.984, 6.133], [8.066, 9.472, 9.541], [12.12, 10.18, 10.574], [4.106, 9.847, 10.018], [0.709, 1.85, 0.982], [10.78, 4.506, 11.35], [7.852, 1.728, 2.842], [2.702, 9.679, 8.116], [7.684, 4.295, 5.756], [11.539, 7.655, 1.683], [3.219, 11.314, 6.41], [0.548, 2.406, 3.286], [2.572, 2.621, 4.5], [3.899, 1.365, 2.301], [9.278, 4.003, 9.569], [11.599, 1.745, 6.512], [0.698, 12.036, 9.352], [0.463, 9.086, 0.269], [1.767, 6.937, 5.901], [5.373, 4.992, 5.888], [6.97, 6.33, 8.346], [2.747, 0.409, 8.277], [5.663, 5.671, 0.59], [7.146, 7.452, 10.364], [6.134, 10.794, 9.088], [8.942, 0.86, 8.898], [7.984, 5.462, 3.728], [9.3, 0.458, 11.296], [8.975, 9.291, 7.38], [1.305, 10.418, 2.022], [2.785, 6.393, 3.937], [3.76, 8.513, 2.312], [3.415, 2.95, 11.106], [6.164, 4.155, 8.894], [1.113, 3.118, 6.254], [9.66, 11.542, 7.354], [7.872, 5.985, 12.106], [3.558, 7.714, 7.217], [12.276, 1.764, 10.101], [1.411, 6.875, 9.565], [3.883, 0.848, 10.248], [0.14, 8.565, 5.499], [7.785, 2.048, 5.13], [2.061, 5.36, 0.721], [10.641, 2.382, 8.565], [12.003, 4.619, 3.695], [3.979, 0.779, 4.718], [2.222, 0.02, 1.114], [7.626, 3.713, 11.211], [12.235, 5.151, 9.616], [11.944, 10.969, 3.595], [1.491, 3.436, 9.844], [8.047, 11.818, 2.979], [3.578, 6.289, 9.014], [0.919, 6.204, 2.51], [4.769, 7.653, 10.584], [8.857, 5.218, 7.605], [4.168, 4.354, 7.797], [6.025, 2.166, 1.57], [11.964, 11.874, 7.282], [8.525, 9.628, 1.175], [5.939, 4.434, 2.506], [10.069, 5.973, 0.747], [7.201, 9.005, 5.749]]}}, "run_times": ["melt and quenches on learned NEPs in LAMMPS, and an anneal on PET-MAD-S 1.6, 6 runs (100 atoms): 2,102 to 4,840 s each on 4 vCPUs (AMD EPYC, Intel Xeon).", "r²SCAN+rVV10 relaxation in VASP, 6 runs (100 atoms): 559 to 2,265 s each on 16 vCPUs (AMD EPYC, Intel Xeon).", "r²SCAN response to a field in VASP, 2 runs (100 atoms): 3,191 to 4,265 s each on 16 vCPUs (AMD EPYC).", "r²SCAN+rVV10 force constants in VASP, 2 runs (100 atoms): 1,142 to 1,665 s each on 16 vCPUs (AMD EPYC).", "r²SCAN+rVV10 elastic constants in VASP, 6 runs (100 atoms): 792 to 2,259 s each on 16 vCPUs (AMD EPYC, Intel Xeon).", "HSE06 levels in VASP, 4 runs (100 atoms): 129 to 199 s each on 16 vCPUs (AMD EPYC, Intel Xeon).", "r²SCAN optical spectrum in VASP, 4 runs (100 atoms): 609 to 1,134 s each on 16 vCPUs (AMD EPYC, Intel Xeon).", "r²SCAN response to a field in VASP, with no result, 2 runs: 53 to 156 s each on 16 vCPUs (AMD EPYC, Intel Xeon)."]}